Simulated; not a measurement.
{"formula": "ZnCO3", "space_group": "Pnma", "property": "relaxed structure and formation energy", "method": {"name": "r²SCAN", "program": "dft", "known_error": "On oxides and halides in our tests, it missed measured formation enthalpies by 0.07 eV per atom and volumes by 1% on average. Its competing phases and elements may have used any of our builds. Put on one zero, their energies agreed within 0.13 meV per atom in nine of ten, but about one magnetic run in fifty ended in another state."}, "notes": ["A learned potential took the relaxation's first steps, and DFT finished it. No distortion of lower symmetry was looked for, except any that an order of spins or orbitals brings, so the crystal may be unstable against one.", "The hull is built from a list of measured and predicted phases of these elements, in the same method. Most of those were relaxed by a learned potential and then loosely by DFT, which in a few left the potential's cell as it was.", "A label such as O1 counts that element's sites, in the structure's order.", "The formation energy is relative to hcp Zn, graphite and O₂ molecules.", "The gap in r²SCAN is typically 20 to 30% too narrow, by our tests."], "values": {"formation_energy_eV_per_atom": -1.525, "energy_above_hull_meV_per_atom": 49, "cohesive_energy_eV_per_atom": 5.05, "band_gap_eV": 4.5, "gap_is_direct": true, "least_direct_gap_eV": 4.5, "density_g_per_cm3": 4.32, "volume_Å3_per_atom": 9.65, "magnetic_order": "none", "dimensions_of_bonding": 3, "is_polar": false, "nearest_neighbours_Å": {"C–O": 1.28, "Zn–O": 2.07}, "neighbours": {"Zn": "6 O (2 at 2.07, 2 at 2.10 and 2 at 2.15 Å) [ZnO₆ octahedron, angles 84 to 96°]", "C": "3 O (1 at 1.28 and 2 at 1.29 Å)", "O1": "1 C at 1.28 Å and 2 Zn at 2.15 Å", "O2": "1 C at 1.29 Å and 2 Zn at 2.07 and 2.10 Å"}, "shortest_distances_of_other_pairs_Å": {"Zn–Zn": 3.66}, "lowest_mixture_of_other_formulas": [{"formula": "CO2", "space_group": "Pa-3", "share_of_atoms": 0.6, "formation_energy_eV_per_atom": -1.365, "structure_is_from": "the Materials Project"}, {"formula": "ZnO", "space_group": "P6_3mc", "share_of_atoms": 0.4, "formation_energy_eV_per_atom": -1.636, "structure_is_from": "the Materials Project"}], "energy_above_that_mixture_meV_per_atom": -51}, "measured": ["Measured on ZnCO3 (trigonal, R-3c): density 4398 kg/m³ (298 K).", "Measured on ZnCO3 (smithsonite, R-3c): density 4.35 g/cm³ (mean specific gravity of gem material).", "Measured on ZnCO3 (R-3c): density 4.42 g/cm³.", "Measured on ZnCO3 (smithsonite, R-3c): formation enthalpy -812.78 kJ/mol (298 K).", "Measured on ZnCO3 (R-3c): formation enthalpy -194.2 kcal/mol (298 K).", "Measured on ZnCO3 (R-3c): volume 9.39 Å³/atom (diffraction)."], "structure": {"cell": {"a": 5.877, "b": 7.531, "c": 4.361}, "sites": [["Zn", "4a", 0, 0, 0], ["C", "4c", 0.1334, 0.25, 0.4988], ["O", "4c", 0.0482, 0.25, 0.2294], ["O", "8d", 0.1818, 0.1021, 0.6326]], "relaxed_in": "r²SCAN", "before_relaxation": {"source": "a calculated one from the Alexandria database", "space_group": "Pnma", "cell": {"a": 5.987, "b": 7.641, "c": 4.425}, "sites": [["Zn", "4a", 0, 0, 0], ["C", "4c", 0.1345, 0.25, 0.4976], ["O", "4c", 0.0506, 0.25, 0.2288], ["O", "8d", 0.1814, 0.1024, 0.6303]]}}, "notes_on_the_results": {"notes": ["Through its 6 O, Zn shares corners with 6 Zn (Zn–O–Zn 122°) and 6 C. Through its 3 O, C shares corners with 6 Zn.", "The crystal lies 49 meV per atom above another structure of this formula, a measured one (COD 9000099) in space group R-3c. That structure has a formation energy of −1.574 eV per atom and 9.3 Å³ per atom, and is listed with 10 atoms in its primitive cell. On its own mesh of k-points, that structure's gap is 4.4 eV in r²SCAN.", "No moments survive from a start with parallel spins.", "The band gap is direct, at a point near k = (0, 0, 0.4). The valence bands are as high at the zone-boundary point k = (0.5, 0, 0.5), to within 0.01 eV. Here k is in the reciprocal axes of the conventional cell."]}, "run_times": {"relaxation_and_ground_state": ["The learned potential PET-MAD, first guess at the structure, which DFT may not use (20 atoms): 11 s on 4 vCPUs (Intel Xeon).", "r²SCAN single point, 2 runs (20 atoms): 14 s (48 k-points, spin-polarised) and 15 s (200 k-points) on 4 vCPUs (AMD EPYC).", "r²SCAN relaxation (20 atoms, 48 k-points, 6 steps): 15 s on 4 vCPUs (AMD EPYC).", "r²SCAN single point with band energies (20 atoms, 48 k-points, bands at 89 k-points): 6 s on 16 vCPUs (AMD EPYC).", "r²SCAN single point with band energies (20 atoms, 48 k-points, bands at 28 k-points): 12 s on 4 vCPUs (AMD EPYC).", "Together these used 6.1 vCPU-minutes."]}}